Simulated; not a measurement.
{"formula": "K2SiH2F4", "space_group": "C2/m", "property": "effective masses", "method": {"name": "r²SCAN without spin–orbit coupling or phonons, as the bare bands' conductivity masses, averaged over each edge's carriers at 300 K", "program": "The DFT code and BoltzTraP2 26.3.1", "known_error": "We have no test on bands as narrow as its holes', whose masses depend strongly on the functional, and whose real carriers often hop as small polarons, while in our tests the electrons' masses of 12 semiconductors were 8% off HSE06's."}, "notes": ["A carrier's mass is the harmonic mean over directions.", "The distance to the next band is the least at one k-point, among the states within 0.1 eV of the edge.", "Coordinates of k are in the reciprocal axes of the conventional cell.", "The remaining notes are on the crystal's structure and ground state.", "The gap in r²SCAN is typically 20 to 30% too narrow, by our tests."], "values": {"electron_mass_mₑ": 1.4, "electron_masses_by_direction_mₑ": {"at 8° from a": 0.92, "along b": 1.1, "at 8° from the normal to the ab plane": 6.5}, "electron_density_of_states_mass_mₑ": 2.4, "effective_density_of_conduction_states_at_300_K_per_cm3": 9.6e+19, "conduction_bottom_at": "zone-boundary point k = (1, 0, −0.5)", "distance_to_the_next_conduction_band_eV": 0.84, "hole_mass_mₑ": 5.5, "hole_masses_by_direction_mₑ": {"normal to the bc plane": 3.2, "along c": 5.9, "along b": 15}, "hole_density_of_states_mass_mₑ": 7.2, "effective_density_of_valence_states_at_300_K_per_cm3": 4.8e+20, "valence_top_at": "zone-boundary point k = (1, 0, −0.5)", "distance_to_the_next_valence_band_eV": 0.4}, "structure": {"cell": {"a": 9.462, "b": 5.528, "c": 4.517, "beta": 92.8}, "sites": [["K", "4i", 0.3432, 0, 0.2884], ["Si", "2a", 0, 0, 0], ["H", "4i", 0.1202, 0, 0.7906], ["F", "8j", 0.0878, 0.2263, 0.2097]], "relaxed_in": "r²SCAN", "starting_structure": "a calculated one from the Alexandria database"}, "ground_state": {"method": "r²SCAN", "program": "dft", "energy_above_hull_meV_per_atom": 0, "magnetic_order": "none"}, "run_times": {"this_property": ["r²SCAN single point with band energies, 2 runs (9 atoms, 80 k-points): 4 s (bands at 1 k-point) and 11 s (bands at 134 k-points) on 4 vCPUs (Intel Xeon).", "r²SCAN single point with band energies, 4 runs (9 atoms, 80 k-points): from 4 s (bands at 260 k-points) to 10 s (bands at 320 k-points) on 16 vCPUs (Intel Xeon), summing to 26 s.", "BoltzTraP2, band interpolation and Boltzmann transport (9 atoms, 3 bands, 651 irreducible k-points): 12 s on 4 vCPUs (AMD EPYC).", "Together these used 8.7 vCPU-minutes."]}}